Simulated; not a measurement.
{"formula": "Rb2MgNiH6", "space_group": "P-3m1", "property": "effective masses", "method": {"name": "r²SCAN without spin–orbit coupling or phonons, as the bare bands' conductivity masses, averaged over each edge's carriers at 300 K", "program": "The DFT code and BoltzTraP2 26.3.1", "known_error": "We have no test on magnets, whose masses depend strongly on the functional."}, "notes": ["A carrier's mass is the harmonic mean over directions.", "The distance to the next band is the least at one k-point, among the states within 0.1 eV of the edge.", "The masses are averaged over magnetic domains.", "The moments are held in their order, which a real crystal may have lost at 300 K. Another order, even of nearly the same energy, can halve or double a heavy mass.", "The remaining notes are on the crystal's structure and ground state.", "r²SCAN can choose the wrong magnetic order, or give one to a crystal that really has none."], "caution": "Some of these results are doubtful; see the notes after them.", "structure": {"cell": {"a": 6.007, "c": 4.847}, "sites": [["Rb", "2d", "1/3", "2/3", 0.2867], ["Mg", "1a", 0, 0, 0], ["Ni", "1b", 0, 0, 0.5], ["H", "6i", 0.1326, 0.8674, 0.7108]], "relaxed_in": "r²SCAN", "starting_structure": "a calculated one from the Alexandria database"}, "values": {"electron_mass_mₑ": 2.4, "electron_masses_by_direction_mₑ": {"in the ab plane": 2.3, "along c": 2.7}, "electron_density_of_states_mass_mₑ": 5.0, "effective_density_of_conduction_states_at_300_K_per_cm3": 2.8e+20, "distance_to_the_next_conduction_band_of_its_spin_eV": 0.22, "hole_mass_mₑ": 2.8, "hole_masses_by_direction_mₑ": {"in the ab plane": 2.3, "along c": 4.8}, "hole_density_of_states_mass_mₑ": 4.4, "effective_density_of_valence_states_at_300_K_per_cm3": 2.3e+20, "distance_to_the_next_valence_band_of_its_spin_eV": 0.13}, "ground_state": {"method": "r²SCAN", "program": "dft", "energy_above_hull_meV_per_atom": 39, "magnetic_order": "antiferromagnetic"}, "notes_on_the_results": {"notes": ["The gap of these bands, 1.43 eV, is well under HSE06's, 2.77, but HSE06 can overstate the gaps of such compounds, so either may be the nearer.", "The magnetic cell is twice as large as the crystal's primitive cell. That folds the bands, so the next band can be the same one, brought from another wavevector.", "The remaining notes are on the crystal's structure and ground state.", "A non-collinear magnetic order, of which none was calculated, is likely to be lower.", "In its magnetic order, a distortion strains the crystal by up to 0.3%, which is averaged out in the structure that is given.", "Without a U, the gap in r²SCAN of a compound with moments on an open d shell can be several times too narrow."]}, "run_times": {"this_property": ["r²SCAN single point with band energies, 6 runs (20 atoms, 144 k-points, spin-polarised): from 18 s (bands at 1 k-point) to 93 s (bands at 288 k-points) on 16 vCPUs (Intel Xeon), summing to 4.6 min.", "BoltzTraP2, band interpolation and Boltzmann transport (20 atoms, 8 bands, 565 irreducible k-points): 8 s on 4 vCPUs (AMD EPYC).", "Together these used 74 vCPU-minutes."]}}